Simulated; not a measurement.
{"formula": "ZnScAlS4", "space_group": "Imma", "property": "Bader charges", "method": {"name": "r²SCAN, with Bader's analysis of the density", "program": "our DFT code", "known_error": "In our tests on over 100 crystals, our DFT code's and VASP's mean charges of an element differed by 0.01 e in the median, and by about 0.3 e at most, in perchlorates, where our DFT code's match a calculation with all the electrons."}, "notes": ["Sites are numbered by element in the order of the structure's list, and are given only where an element's atoms differ by 0.05 e or more.", "A Bader charge is not an oxidation state: in a salt it's usually smaller, and in an alloy it also counts how the atoms share the space.", "Our own script averages the atoms' charges, and gives any maximum of the density on a bond between two like atoms of a non-metal or metalloid to those atoms.", "The remaining notes are on the crystal's structure and ground state.", "The gap in r²SCAN is typically 20 to 30% too narrow, by our tests."], "values": {"mean_charges_e": {"Zn": 1.01, "Sc": 1.88, "Al": 2.36, "S": -1.31}, "charges_of_unlike_sites_e": {"S1": -1.28, "S2": -1.35}, "mean_basin_volumes_Å3": {"Zn": 13.6, "Sc": 9.7, "Al": 4.8, "S": 26.8}}, "structure": {"cell": {"a": 7.251, "b": 7.246, "c": 10.311}, "sites": [["Zn", "4e", 0, 0.25, 0.6263], ["Sc", "4c", 0.25, 0.25, 0.25], ["Al", "4a", 0, 0, 0], ["S", "8h", 0, 0.0051, 0.2365], ["S", "8i", 0.2276, 0.25, 0.0012]], "relaxed_in": "r²SCAN", "starting_structure": "a calculated one from the Alexandria database"}, "ground_state": {"method": "r²SCAN", "program": "our DFT code", "energy_above_hull_meV_per_atom": 38, "magnetic_order": "none"}, "run_times": {"this_property": ["Our DFT code, r²SCAN single point with Bader charges (14 atoms, 5×5×5 k-mesh): 21 s on 4 vCPUs (AMD EPYC)."]}}